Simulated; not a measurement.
{"formula": "CuCl", "space_group": "F-43m", "property": "band gap", "method": {"name": "HSE06, without phonons or spin–orbit coupling, but for the values that name the coupling", "program": "dft", "known_error": "In our tests on 80 compounds of Cu or Ag, HSE06 missed the measured gap by 0.35 eV on average, and was usually too narrow."}, "notes": ["The remaining notes are on the crystal's structure and ground state.", "Another structure of this formula, one from Alexandria in space group I4/m, lies 24 meV per atom below the crystal.", "A real form can lie above another if it is made at high pressure or temperature. DFT can also misrank two forms, as r²SCAN puts rutile above anatase, and hcp Co above bcc.", "r²SCAN binds monovalent Cu in halides too weakly against divalent Cu and the metal, by 0.3 to 0.5 eV for each Cu atom in our tests against measurement. So it makes the real CuCl, CuBr and CuI unstable, and halides with less Cu too stable."], "values": {"band_gap_eV": 2.41, "gap_type": "direct", "valence_top_at": "Γ", "conduction_bottom_at": "Γ", "least_direct_gap_eV": 2.41, "band_gap_with_spin_orbit_eV": 2.34}, "measured": ["The measured band gap is 3.4 eV, at liquid-helium temperature, taken here to be of the form with space group F-43m (quoted by Kudlacik et al., arXiv:2412.02445, 2024).", "The measured optical gap is 3.2 eV, for the lowest exciton (Z3), at an unstated temperature, by optical absorption, on a single crystal, taken here to be of the form with space group F-43m (quoted by Cowley, thesis, 2011).", "A measured gap includes the effects of vibrations and of spin–orbit coupling, which usually narrow it, and an optical one is lower again by the exciton's binding. Where the gap is indirect, a value that isn't said to be direct or indirect may be the lowest direct gap.", "A measured optical gap includes the effect of vibrations, which usually narrow it, by as much as 1 eV in the widest gaps. The exciton's binding lowers it too, and only some calculations include that. It can lie above a calculated one where the gap is indirect or forbidden, or where it is read from a Tauc plot, which depends on the kind of transition that is assumed.", "Measured: band gap 3.4 eV.", "Measured: band gap 3.4 eV (0 K).", "Measured: band gap 3.39 eV (γ).", "Measured: band gap 3.31 eV."], "structure": {"cell": {"a": 5.357}, "sites": [["Cu", "4a", 0, 0, 0], ["Cl", "4c", 0.25, 0.25, 0.25]], "relaxed_in": "r²SCAN", "starting_structure": "a measured one from the Crystallography Open Database"}, "ground_state": {"method": "r²SCAN", "program": "dft", "energy_above_hull_meV_per_atom": 53, "band_gap_eV": 0.97, "magnetic_order": "none"}, "notes_on_the_results": {"notes": ["The gap with spin–orbit coupling is HSE06's, less the 0.07 eV that the coupling takes from the gap in r²SCAN on this structure."]}, "run_times": {"this_property": ["HSE06 single point (2 atoms, 7×7×7 k-mesh): 6 s on 16 vCPUs (AMD EPYC).", "r²SCAN+SOC single point with band energies (2 atoms, 7×7×7 k-mesh, with a search for the band edges over many further k-points): 8 s on 4 vCPUs (AMD EPYC).", "Together these used 2.1 vCPU-minutes.", "Of these, the runs added for a study of the band edges with spin–orbit coupling (methods run: r²SCAN+SOC) used 32 vCPU-seconds.", "A calculation may also rest on runs that weren't added for it."]}}